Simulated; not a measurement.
{"formula": "MgV2Rh3", "space_group": "P4/mmm", "property": "orbital make-up of the electronic states", "method": {"name": "r²SCAN, with Löwdin's projections of the states", "program": "our DFT code", "known_error": "In our tests on 61 crystals, our DFT code and VASP agreed within 0.05 eV on a centre and 1 point on a share nine times in ten, but another choice of orbitals often changes a share by 10 to 60% of itself, and typically moves a centre by 0.1 eV, or by 0.3 for an early metal's d and 0.7 for a metal's p."}, "notes": ["Our DFT code projects the states on free atoms' orbitals, made orthogonal by Löwdin's method, and our own script averages over energy, so counts and shares are approximate.", "A shell's centre is the mean energy of the middle 80% of its filled states, over all its element's atoms, and its marks are the means around their 10% and 90% points. Its count includes its share of the bonds, so a formally empty shell has one too.", "Energies are from the Fermi level, and states are counted down to −12 eV, or −17 for V 3d. A shell may have gaps between its marks, so its centre is a mean and needn't be a level. Weight in a distant band can pull a mark far out, and the centre too.", "Densities of states are of both spins, and are converged to about 5%, except beside narrow peaks and in dips. Those at the Fermi level are averaged over about 0.1 eV, so beside a steep edge they take in its tail.", "The rest of the states lies in shells that aren't named, such as most elements' outer s, or in no orbital, as between the atoms. Most metals' empty p shells aren't projected on, so their neighbours' counts and shares take in part of that weight.", "The remaining notes are on the crystal's structure and ground state.", "r²SCAN can give a metal moments that are too large, or that the real one lacks, and can choose the wrong order."], "values": {"filled_shells": {"V 3d": {"electrons_per_atom": 3.7, "centre_eV": -2.38, "lower_mark_eV": -4.7, "upper_mark_eV": -0.3}, "Rh 4d": {"electrons_per_atom": 8.4, "centre_eV": -3.1, "lower_mark_eV": -4.8, "upper_mark_eV": -1.3}}, "states_at_the_fermi_level_per_eV_per_atom": 0.66, "mean_states_per_eV_per_atom_in_ranges_from_the_fermi_level": {"−1.5 to 0 eV": 0.78, "−0.3 to 0 eV": 0.73, "0 to 0.3 eV": 0.76, "0 to 1.5 eV": 1.12}, "shares_at_the_fermi_level_percent": {"V 3d": 54, "Rh 4d": 30, "the rest": 16}, "states_at_the_fermi_level_per_eV_per_atom_of_its_element": {"V 3d": 1.08, "Rh 4d": 0.4}}, "structure": {"cell": {"a": 2.861, "c": 10.321}, "sites": [["Mg", "1a", 0, 0, 0], ["V", "2g", 0, 0, 0.3313], ["Rh", "1d", 0.5, 0.5, 0.5], ["Rh", "2h", 0.5, 0.5, 0.1804]], "relaxed_in": "r²SCAN", "starting_structure": "a calculated one from the Alexandria database"}, "ground_state": {"method": "r²SCAN", "program": "our DFT code", "energy_above_hull_meV_per_atom": 38, "magnetic_order": "antiferromagnetic"}, "notes_on_the_results": {"notes": ["Within 1.5 eV of the Fermi level the density of states, per eV and atom and averaged over about 0.1 eV, is highest (1.44) at +0.95 eV. Within 1.5 eV of the Fermi level it is lowest (0.66) at the Fermi level."]}, "run_times": {"this_property": ["Our DFT code, r²SCAN single point with density of states (12 atoms, 432 k-points, 2,116-point k-mesh for the density of states, spin-polarised): 40 s on 16 vCPUs (AMD EPYC)."]}}